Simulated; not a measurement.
{"formula": "SmCoGa2", "space_group": "Cmmm", "property": "magnetic ordering temperature, exchange couplings and magnons", "method": {"name": "r²SCAN linear response, with a classical Monte Carlo", "program": "Our DFT code and UppASD 6.0.2"}, "notes": ["The spins are turned slightly, with all the electrons free to relax, and the energy is mapped on E = −Σ J e·e over pairs of unit vectors, so a positive J favours parallel spins.", "The Curie–Weiss temperature is much rougher than an ordering temperature, and can have the wrong sign where couplings compete.", "A coupling's neighbours are the number of such pairs that an atom of its first site has, on average.", "The remaining notes are on the crystal's structure and ground state.", "Sm is calculated as trivalent, with its 4f electrons held in the core, so their moment and levels are left out. Its PAW file is pslibrary's, regenerated with an added f projector that was set by agreement with VASP.", "r²SCAN puts the magnetic metals Cr, Fe and Co too low in energy beside many of their compounds, so one that has been made can seem unstable, most of all where that element is among its competing phases.", "r²SCAN can give a metal moments that are too large, or that the real one lacks, and can choose the wrong order."], "caution": "Some of these results are doubtful; see the notes after them.", "structure": {"cell": {"a": 4.115, "b": 17.623, "c": 4.092}, "sites": [["Sm", "4i", 0, 0.3557, 0], ["Co", "4j", 0, 0.0723, 0.5], ["Ga", "2a", 0, 0, 0], ["Ga", "2c", 0.5, 0, 0.5], ["Ga", "4j", 0, 0.2083, 0.5]], "relaxed_in": "r²SCAN", "starting_structure": "a calculated one from the Materials Project"}, "values": {"neel_temperature_without_4f_moments_K": 440, "mean_field_temperature_without_4f_moments_K": 724, "curie_weiss_temperature_without_4f_moments_K": -386, "model_keeps_the_order": true, "magnon_bandwidth_meV": 486, "fastest_magnon_speed_km_per_s": 170, "mean_spins_with_what_they_induce_μB": {"Co": 1.08}, "chief_couplings": [{"pair": "Co–Co", "distance_Å": 2.55, "neighbours": 1, "spins": "opposed", "J_meV": -53.3}, {"pair": "Co–Co", "distance_Å": 4.09, "neighbours": 2, "spins": "opposed", "J_meV": -17.2}, {"pair": "Co–Co", "distance_Å": 4.12, "neighbours": 2, "spins": "opposed", "J_meV": -14.1}, {"pair": "Co–Co", "distance_Å": 4.82, "neighbours": 2, "spins": "parallel", "J_meV": 12.4}, {"pair": "Co–Co", "distance_Å": 4.84, "neighbours": 2, "spins": "parallel", "J_meV": 15.9}, {"pair": "Co–Co", "distance_Å": 6.59, "neighbours": 2, "spins": "half opposed", "J_meV": -8.7}]}, "ground_state": {"method": "r²SCAN", "program": "our DFT code", "energy_above_hull_meV_per_atom": 67, "magnetic_order_without_4f_moments": "antiferromagnetic"}, "notes_on_the_results": {"notes": ["In this calculation it is a metal. The 4f spins of Sm are left out, since those electrons are held in the core. So these results are for the other spins alone. In the real crystal the 4f spins couple to those, which can change the order, its temperature and its magnons, most where the other spins' own couplings are weak.", "All of one atom's couplings add up to: Co +186 meV. In such a sum each counts as positive where it favours this order. The model fades them out between 12 and 24 Å, and each sum is of the faded ones, though the chief couplings are given whole. In the model, parallel spins lie 143 meV per spin above this order, with the structure held.", "In the model this order is stable against every small turn, so no spiral, canting or other order lies lower. But our DFT code, with all the couplings that its k-mesh gives and none faded out, warned that the order is unstable. So it is doubtful that the order holds, though the model keeps it.", "In one direction its order has next to no stiffness, since its layers or chains are hardly coupled or since couplings cancel, and a lone layer or chain of such spins never quite orders. So the Monte Carlo's figure is only an estimate: the temperature at which the order spreads across the finite sample that was simulated, or across one of its layers. Whether and where the real crystal orders would depend on its anisotropy and on quantum fluctuations, which are left out.", "The magnons are from linear spin-wave theory without anisotropy. The long waves' speed in the slowest direction couldn't be settled. The higher magnons would be broadened by the electrons' spin flips. The model holds these small moments at a fixed size, so its magnons may be far off.", "The response is on a k-mesh of 324 points, with a smearing of 0.1 eV.", "Moments this small change their size as they turn, which the model leaves out, so the temperatures may be wrong by a factor of two or more.", "A metal's distant couplings converge slowly. In our test on 142 metals of up to 16 atoms, by the force theorem, a k-mesh 1.5 times as fine, with the couplings faded out by 36 Å, changed the mean-field temperature by a median 1%. It changed those stiffnesses and magnon speeds that we would give as values by a median 3%, and one in ten by over 14%, and it reversed the order's stability against small turns in 9 of the metals.", "The remaining notes are on the crystal's structure and ground state.", "In its magnetic order, a distortion strains the crystal by up to 0.2% and shifts atoms by up to 0.01 Å, which is averaged out in the structure that is given."]}, "run_times": {"this_property": ["Our DFT code, r²SCAN single point (16 atoms, 48 k-points, spin-polarised, light settings): 20 s on 4 vCPUs (AMD EPYC).", "Our DFT code, r²SCAN single point with exchange couplings (16 atoms, 324 k-points, spin-polarised): 13 min on 16 vCPUs (Intel Xeon).", "UppASD, classical Heisenberg Monte Carlo temperature scan with the model's ground state and spin waves (4 spins and 1,558 couplings per cell, supercells of some thousands of spins): 15 min on 2 vCPUs (AMD EPYC).", "Together these used 3.9 vCPU-hours."]}}